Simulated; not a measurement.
{"formula": "Cd2SnS4", "space_group": "I-4", "property": "electric field gradients and quadrupole couplings", "method": {"name": "r²SCAN+rVV10", "program": "dft", "known_error": "In our tests on 74 crystals, 83 quadrupole couplings of various elements lay typically 10% from the measured ones, and within 25% four times in five, though small ones can be far off."}, "notes": ["The gradients are for atoms at rest. Vzz is the tensor's principal value of largest size. A coupling is the size of eQVzz/h, for the isotope's tabulated quadrupole moment Q (Stone, IAEA, INDC(NDS)-0833, 2021). A site's number counts its element's sites in the structure's order.", "Spin–orbit coupling is left out, which can move the gradients at and beside Sn. In our tests it moved some heavy elements' by next to nothing, and Bi's in Bi₂Se₃ by over half.", "The remaining notes are on the crystal's structure and ground state.", "The gap in r²SCAN+rVV10 is typically 20 to 30% too narrow, by our tests."], "values": {"sites": {"Cd1": {"Vzz_1e21_V_per_m2": 2.38, "asymmetry": 0.0}, "Cd2": {"Vzz_1e21_V_per_m2": 0.67, "asymmetry": 0.0}, "Sn": {"Vzz_1e21_V_per_m2": -1.21, "asymmetry": 0.0}, "S": {"Vzz_1e21_V_per_m2": 10.7, "asymmetry": 0.59, "Vzz_axis": "towards a neighbouring Sn", "isotope": "33S", "quadrupole_coupling_size_MHz": 17.9, "highest_NQR_line_MHz": 9.47}}}, "structure": {"cell": {"a": 5.589, "c": 11.254}, "sites": [["Cd", "2a", 0, 0, 0], ["Cd", "2c", 0, 0.5, 0.25], ["Sn", "2b", 0, 0, 0.5], ["S", "8g", 0.2153, 0.2626, 0.6319]], "relaxed_in": "r²SCAN+rVV10", "starting_structure": "a calculated one from the Open Quantum Materials Database"}, "ground_state": {"method": "r²SCAN+rVV10", "program": "dft", "energy_above_hull_meV_per_atom": 40, "magnetic_order": "none"}, "notes_on_the_results": {"notes": ["By Löwdin's projections, S's p orbital along the axis of Vzz holds 1.40 electrons, and the two across it 1.74 each on average. These counts move charge from anions to cations, so they compare only between sites with like neighbours, and to about 0.03 electron. In our tests such counts followed large changes of a gradient, but not always those of about 10%."]}, "run_times": {"this_property": ["r²SCAN+rVV10 single point with electric field gradients (7 atoms, 245 k-points): 45 s on 4 vCPUs (Intel Xeon).", "r²SCAN+rVV10 single point (7 atoms, 245 k-points): 28 s on 4 vCPUs (Intel Xeon).", "Together these used 4.9 vCPU-minutes."]}}